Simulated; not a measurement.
{"formula": "Mo3RuB3", "space_group": "Cmcm", "property": "magnetic ground state among collinear orders", "method": {"name": "r²SCAN", "program": "dft", "known_error": "On metals with no moment on V to Ni or in an f shell in our tests, it told rightly whether a magnet has a net moment or is an antiferromagnet in 4 of 7, gave moments to 7 of 18 that have no magnetic order, and made weak magnets' moments several times too large. Its competing phases and elements may have used any of our builds. Put on one zero, their energies agreed within 0.13 meV per atom in nine of ten, but about one magnetic run in fifty ended in another state."}, "notes": ["The moments are spins alone, and a site's is that within a sphere whose radius is about 0.4 of its atom's shortest bond.", "A label such as Mo2 counts that element's sites, in the structure's order."], "caution": "Some of these results are doubtful; see the notes after them.", "structure": {"cell": {"a": 3.121, "b": 8.717, "c": 11.223}, "sites": [["Mo", "4c", 0, -0.0009, 0.25], ["Mo", "8f", 0, 0.2867, 0.6139], ["Ru", "4a", 0, 0, 0], ["B", "4c", 0, 0.2909, 0.25], ["B", "8f", 0, 0.4057, 0.1137]], "relaxed_in": "r²SCAN", "starting_structure": "a calculated one, made by putting other elements into a structure from the Materials Project or the Crystallography Open Database and relaxing it with the learned potential PET-OMat"}, "values": {"magnetic_order": "antiferromagnetic", "kind_of_order_is_decided_in_this_method": false, "net_moment_μB_per_formula_unit": 0.0, "site_moments_μB": {"Mo2": [0.04, -0.04], "Ru": [0.27, -0.27]}, "list_of_orders": [{"order": "the ground state's order (spins opposed in all of the Ru–Ru pairs at 4.63 Å and none at 5.61 Å)", "energy_meV_per_magnetic_atom": -1.4}, {"order": "spins opposed in all of the Ru–Ru pairs at 4.63 Å and all at 5.61 Å", "energy_meV_per_magnetic_atom": -0.6}, {"order": "parallel spins", "energy_meV_per_magnetic_atom": 0}, {"order": "spins opposed in all of the Ru–Ru pairs at 4.63 Å and half at 5.61 Å", "energy_meV_per_magnetic_atom": 1.1}]}, "ground_state": {"method": "r²SCAN", "program": "dft", "energy_above_hull_meV_per_atom": 46}, "notes_on_the_results": {"notes": ["By their coarse meshes of k-points, the list's energies can be several meV off.", "The magnetic order is undecided, since the lowest states are too close to rank with confidence. One of them has a net moment of 0.4 μB per formula unit, and the values are for another. Spins are parallel out to 3.12 Å, and opposed in all of the Ru–Ru pairs at 4.63 Å and in none at 5.61 Å. The spins form alternating (010) layers, 4.4 Å apart. DFT often gives a metal weak moments that the real one lacks, so this one's may not be real.", "This is the lowest state found from 12 collinear starts. The list's distances and energies, per Ru, are from rougher runs with fewer k-points, on the structure relaxed from parallel spins. With the full k-points, and relaxed only where that promised a gain, this state lies 2.2 meV per Ru below parallel spins. Relaxing this order promised next to no gain, so its structure is the one to which the parallel start relaxed. The list leaves out further states, from +1.5 up."]}}